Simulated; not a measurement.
{"material": "amorphous Si₆₁B₂₀Ge₁₉ oxide", "family": "silicate glasses and oxynitrides", "design": {"base": "Si", "second": "Ge", "second_percent": 19, "third": "B", "third_percent": 20, "fourth": null, "fourth_percent": 0, "nitrogen": 0}, "nominal_atomic_percent": {"B": 6.9, "Ge": 6.55, "O": 65.52, "Si": 21.03}, "method": "One cell of this glass, which learned potentials quenched from the melt and DFT then relaxed. One cell's values scatter about the glass's. Springs kept the hot anions from pairing. So fast a quench leaves more disorder than a real glass has, and the composition may really crystallise or unmix. VASP then calculated the cells in r²SCAN+rVV10 at one k-point, without spin. A cell counts as relaxed if no force is over 0.15 eV/Å. A learned potential proposes how the ions follow a strain or a field, and directions in which it slides are pinned. That can leave one cell's modulus a fifth too high. The moduli are Voigt's averages, an upper bound. Neighbours are counted within 1.32 times the cation's usual distance to its three nearest anions, and their means are over the cations. The mean bond length averages each kind of bond's median. The formation energy is from the elements' crystals and molecules, whose runs had their own cutoff and k-meshes, with no correction. The electrons' responses are plain r²SCAN's. The spectrum is of independent electrons on a finer mesh, with the empty bands raised by HSE06's shift. Tauc's line is fitted where α is 30,000 to 100,000 per cm, and no gap is given where it ends well below the cells' lowest transitions. The index is at 633 nm, from ε∞ in a finite field, with that spectrum's dispersion.", "check_against_measurements": {"summary": "Against measurements on dense films and bulk glasses of oxides and oxynitrides, this method's mean error, and its root-mean-square error in a change, were: density 1% low and 5% (45 cases); Young's modulus 18% low and 21% (29 cases); index 1% high and 3% (34 cases); dielectric constant κ 3% low and 37% (76 cases); Tauc gap 13% low and 23% (31 cases, and 1 with no value). Over amorphous materials of all sorts, they were 1% high and 2% for 50 bond lengths, and 1% high and 13% for 53 coordination numbers. No formation energy or thermal conductivity was compared.", "properties": {"density": {"bar": "met", "least_change_taken_as_resolved": "12%"}, "Young's modulus": {"bar": "missed, with an error in a change of 21% (23% among films), against a bar of 11% and 64% for predicting no change", "least_change_taken_as_resolved": "26%"}, "refractive index": {"bar": "missed, with an error in a change of 4.1% among films, against a bar of 3.5% and 19% for predicting no change", "least_change_taken_as_resolved": "7%"}, "dielectric constant κ": {"bar": "missed, with an error in a change of 37% (45% among films), against a bar of 15% and 90% for predicting no change", "least_change_taken_as_resolved": "57%"}, "Tauc gap": {"bar": "missed, with an error in a change of 23%, against a bar of 9% and 39% for predicting no change", "least_change_taken_as_resolved": "26%"}, "mean bond length": {"bar": "missed, with an error in a change of 2.7% among films, against a bar of 2% and 22% for predicting no change", "least_change_taken_as_resolved": "4%"}, "mean coordination number": {"bar": "missed, with an error in a change of 13% (15% among films), against a bar of 10% and 69% for predicting no change", "least_change_taken_as_resolved": "17%"}}}, "atoms_in_the_cell": {"B": 8, "Ge": 6, "O": 66, "Si": 21}, "density_g_per_cm3": 2.266, "youngs_modulus_gpa": 54.801, "mean_coordination": 3.771, "mean_bond_length_angstrom": 1.597, "formation_energy_ev_per_atom": -2.666, "static_dielectric_constant": 3.712, "refractive_index": 1.456, "tauc_gap_ev": 7.109, "bulk_modulus_gpa": 36.58, "shear_modulus_gpa": 21.915, "electronic_dielectric_constant": 2.097, "hse06_gap_between_levels_at_gamma_ev": 6.761, "failures": [], "structure_from_the_learned_potential": {"cubic_cell_side_angstrom": 11.672, "positions_angstrom": {"B": [[3.263, 10.161, 10.684], [4.048, 0.857, 11.427], [1.798, 1.473, 6.242], [9.625, 0.03, 7.08], [4.645, 7.346, 6.509], [9.511, 7.797, 7.374], [7.267, 6.67, 11.577], [0.45, 8.124, 2.679]], "Ge": [[3.018, 7.776, 1.74], [1.242, 5.214, 6.819], [1.781, 3.919, 9.47], [11.187, 2.523, 2.384], [10.236, 4.715, 5.482], [1.927, 10.857, 7.682]], "O": [[9.494, 11.009, 1.74], [6.855, 0.376, 9.947], [9.771, 10.281, 4.281], [0.658, 4.247, 8.166], [8.69, 8.591, 2.649], [2.021, 7.137, 0.48], [3.664, 10.75, 7.725], [5.187, 1.579, 11.553], [6.871, 5.405, 11.23], [4.325, 8.28, 7.423], [8.438, 9.987, 9.758], [1.085, 2.732, 10.494], [1.976, 10.054, 11.162], [0.989, 9.399, 7.58], [9.521, 0.431, 10.979], [6.315, 9.892, 11.352], [5.163, 6.175, 6.975], [5.122, 3.547, 6.718], [1.525, 0.132, 6.29], [9.351, 4.611, 10.876], [3.322, 3.449, 8.761], [0.994, 2.494, 1.493], [9.741, 5.024, 7.111], [0.255, 5.128, 5.419], [1.395, 6.886, 7.242], [8.376, 7.084, 7.718], [4.457, 7.567, 5.163], [4.053, 11.279, 10.852], [7.546, 0.952, 0.816], [10.428, 0.672, 6.201], [9.847, 2.011, 1.408], [3.013, 1.943, 6.632], [11.258, 9.148, 2.396], [3.72, 9.196, 9.821], [0.488, 0.467, 11.582], [11.282, 6.384, 11.297], [2.93, 1.441, 0.224], [9.514, 8.563, 6.247], [0.024, 6.833, 2.874], [9.894, 0.102, 8.41], [11.086, 10.2, 10.178], [6.342, 7.458, 0.508], [1.971, 5.362, 10.391], [9.607, 5.736, 4.21], [11.244, 1.386, 3.711], [7.321, 4.989, 6.271], [11.207, 4.184, 2.896], [8.574, 7.074, 11.34], [7.692, 4.717, 8.827], [7.375, 9.359, 4.786], [9.944, 3.025, 5.253], [4.142, 8.886, 0.958], [8.588, 10.94, 6.597], [4.005, 6.664, 2.678], [10.653, 7.695, 8.119], [2.818, 4.62, 6.403], [6.282, 9.48, 2.291], [7.314, 2.865, 10.653], [1.078, 7.759, 9.692], [1.787, 8.456, 2.772], [6.505, 7.202, 3.519], [1.405, 11.65, 9.158], [5.281, 5.151, 4.54], [0.807, 2.31, 5.821], [6.022, 9.865, 8.69], [9.631, 5.778, 1.572]], "Si": [[11.019, 1.816, 5.262], [9.816, 9.776, 2.737], [5.778, 8.932, 0.846], [7.206, 8.642, 3.328], [9.767, 5.984, 11.65], [7.81, 4.361, 10.397], [0.592, 7.948, 8.164], [10.555, 5.674, 2.873], [1.38, 1.801, 0.104], [0.803, 10.967, 10.518], [6.877, 10.431, 9.936], [5.032, 6.644, 3.934], [8.241, 5.472, 7.525], [9.703, 10.998, 9.822], [3.568, 3.378, 7.144], [9.142, 0.656, 0.865], [1.164, 6.671, 10.883], [6.742, 1.448, 11.16], [5.717, 4.923, 6.092], [8.787, 9.788, 5.477], [4.472, 9.519, 8.412]]}}, "structure_relaxed_by_dft": {"cubic_cell_side_angstrom": 11.668, "positions_angstrom": {"B": [[3.276, 10.131, 10.754], [4.042, 0.88, 11.413], [1.763, 1.495, 6.262], [9.648, 0.017, 7.084], [4.638, 7.36, 6.521], [9.498, 7.779, 7.409], [7.253, 6.654, 11.553], [0.465, 8.128, 2.645]], "Ge": [[3.032, 7.769, 1.715], [1.224, 5.226, 6.793], [1.698, 3.894, 9.452], [11.201, 2.537, 2.361], [10.231, 4.746, 5.444], [1.927, 10.865, 7.727]], "O": [[9.513, 11.021, 1.765], [6.857, 0.363, 9.954], [9.802, 10.241, 4.301], [0.606, 4.257, 8.13], [8.689, 8.599, 2.637], [2.045, 7.092, 0.47], [3.668, 10.769, 7.747], [5.201, 1.57, 11.582], [6.87, 5.387, 11.189], [4.292, 8.291, 7.433], [8.46, 9.976, 9.726], [0.924, 2.717, 10.445], [1.984, 10.001, 11.231], [0.985, 9.414, 7.596], [9.534, 0.406, 10.973], [6.356, 9.857, 11.339], [5.163, 6.19, 6.994], [5.108, 3.561, 6.755], [1.458, 0.164, 6.373], [9.36, 4.621, 10.867], [3.253, 3.423, 8.767], [1.012, 2.506, 1.466], [9.754, 5.078, 7.075], [0.264, 5.129, 5.371], [1.354, 6.905, 7.201], [8.366, 7.067, 7.785], [4.469, 7.58, 5.171], [4.053, 11.25, 10.964], [7.561, 0.925, 0.824], [10.375, 0.723, 6.19], [9.862, 2.018, 1.381], [2.992, 1.957, 6.619], [11.262, 9.148, 2.371], [3.723, 9.206, 9.838], [0.503, 0.434, 11.635], [11.27, 6.427, 11.278], [2.915, 1.56, 0.029], [9.485, 8.495, 6.245], [0.044, 6.835, 2.832], [9.973, 0.063, 8.408], [11.101, 10.153, 10.218], [6.331, 7.423, 0.52], [1.921, 5.319, 10.392], [9.609, 5.779, 4.178], [11.235, 1.406, 3.696], [7.315, 4.999, 6.274], [11.187, 4.2, 2.86], [8.553, 7.084, 11.302], [7.726, 4.65, 8.805], [7.384, 9.367, 4.779], [9.922, 3.058, 5.219], [4.149, 8.877, 0.913], [8.623, 10.892, 6.621], [4.024, 6.688, 2.683], [10.642, 7.725, 8.156], [2.812, 4.633, 6.414], [6.266, 9.453, 2.289], [7.343, 2.838, 10.667], [1.118, 7.746, 9.676], [1.802, 8.471, 2.728], [6.522, 7.193, 3.539], [1.442, 11.615, 9.236], [5.268, 5.154, 4.56], [0.784, 2.331, 5.803], [6.025, 9.854, 8.686], [9.619, 5.815, 1.547]], "Si": [[10.991, 1.841, 5.244], [9.829, 9.773, 2.743], [5.79, 8.911, 0.832], [7.21, 8.637, 3.329], [9.759, 6.012, 11.622], [7.825, 4.333, 10.384], [0.588, 7.957, 8.165], [10.552, 5.699, 2.839], [1.342, 1.815, 0.054], [0.82, 10.917, 10.581], [6.901, 10.413, 9.922], [5.041, 6.648, 3.945], [8.246, 5.463, 7.527], [9.739, 10.968, 9.82], [3.548, 3.38, 7.156], [9.163, 0.651, 0.864], [1.163, 6.661, 10.871], [6.749, 1.43, 11.176], [5.707, 4.929, 6.114], [8.801, 9.75, 5.488], [4.466, 9.521, 8.423]]}}, "run_times": ["melt and quench on the learned potential PET-MAD-S 1.6 (with VASP's single points, to correct its pressure), 6 runs (99 to 101 atoms): 4,199 to 6,464 s each on 4 vCPUs (AMD EPYC, Intel Xeon).", "r²SCAN+rVV10 relaxation in VASP, 6 runs (99 to 101 atoms): 547 to 1,385 s each on 16 vCPUs (AMD EPYC, Intel Xeon).", "r²SCAN response to a field in VASP, 4 runs (99 to 101 atoms): 938 to 2,203 s each on 16 vCPUs (AMD EPYC, Intel Xeon).", "r²SCAN response to a field in VASP (again, by damped steps, as the Born charges had missed their sum rule), 3 runs (99 to 101 atoms): 1,450 to 3,443 s each on 16 vCPUs (AMD EPYC, Intel Xeon).", "r²SCAN+rVV10 force constants in VASP, 4 runs (99 to 101 atoms): 1,086 to 1,916 s each on 16 vCPUs (AMD EPYC).", "r²SCAN+rVV10 elastic constants in VASP, 6 runs (99 to 101 atoms): 1,803 to 2,702 s each on 16 vCPUs (AMD EPYC).", "HSE06 levels in VASP, 4 runs (99 to 101 atoms): 150 to 242 s each on 16 vCPUs (AMD EPYC, Intel Xeon).", "r²SCAN optical spectrum in VASP, 4 runs (99 to 101 atoms): 560 to 832 s each on 16 vCPUs (AMD EPYC)."]}